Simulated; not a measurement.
{"formula": "LiAlSi2O6", "space_group": "C2/c", "property": "point defect", "of": {"defect": "P on Si's site"}, "method": {"name": "r²SCAN supercell at one k-point, searched from several starting structures in PBEsol, corrected for its size, and set against HSE06's band edges", "program": "VASP 6.6.1, with our DFT code for the band edges and the permittivity, and pydefect 0.10.1 for the correction"}, "notes": ["Charges from +1 to −1 were calculated, in a supercell of 80 atoms whose images lie 9.5 Å apart. There, at one mean-value k-point, away from Γ, VASP relaxed twelve defect structures with PBEsol, and then, with r²SCAN, the best at each charge that the defect held. A relaxation stops, often at its first step in the second functional, once it is predicted to gain under 4 meV more in the first or 8 meV in the second, and that gain is counted. One that runs out of steps may have up to 50 meV left. The size correction (after Kumagai and Oba) uses a static permittivity of 7.0 to 13.4 by axis.", "The remaining notes are on the crystal's structure and ground state.", "The gap in r²SCAN is typically 20 to 30% too narrow, by our tests."], "caution": "Some of these results are doubtful; see the notes after them.", "structure": {"cell": {"a": 9.495, "b": 8.388, "c": 5.221, "beta": 110.42}, "sites": [["Li", "4e", 0, 0.2284, 0.25], ["Al", "4e", 0, 0.5929, 0.25], ["Si", "8f", 0.2061, 0.0937, 0.7416], ["O", "8f", 0.1095, 0.4171, 0.1416], ["O", "8f", 0.1348, 0.2673, 0.6997], ["O", "8f", 0.1441, 0.0158, 0.4367]], "relaxed_in": "r²SCAN", "starting_structure": "a measured one from the Crystallography Open Database"}, "values": {"host_band_gap_eV": 7.54, "stable_charges": [1, -1], "transition_levels": [{"charges": "+1/-1", "above_valence_band_eV": 5.73, "below_conduction_band_eV": 1.81}], "formation_energy_with_fermi_level_at_valence_band_top_eV": {"+1": -3.34, "0": 3.04, "-1": 8.12}, "formation_energy_with_fermi_level_in_mid_gap_eV": 0.43, "growth_for_these_energies": {"favours_the_defect": "most", "chemical_potentials_from_elements_at_0_K_eV": {"P": 0.0, "Si": -1.95}, "in_equilibrium_with": ["the phases into which the crystal would decompose, in its place", "elemental P", "solid SiO₂ from the Materials Project", "solid LiAlSiO₄ from the Materials Project", "solid Al₂SiO₅ from the Materials Project", "solid Li₃PO₄ from the Materials Project"]}}, "ground_state": {"method": "r²SCAN", "program": "our DFT code", "energy_above_hull_meV_per_atom": 7, "magnetic_order": "none"}, "notes_on_the_results": {"notes": ["Aligned by the mean electrostatic potential, HSE06's valence-band top lies 0.88 eV below r²SCAN's, and its conduction-band bottom 0.20 eV above r²SCAN's, whose gap is 6.46 eV with the supercell's settings. Unless it is said below, a deep level stays put while those edges move, so its depth changes by that edge's shift.", "The level (+1/−1) takes more than one electron at once (negative U), and there the charge 0 lies 0.65 eV higher.", "At a charge of +1, it has 4 O at 1.51 to 1.55 Å, where Si had 4 O at 1.59 to 1.64 Å. At a charge of −1, it has 3 O at 1.55 to 1.62 Å, where Si had 4 O at 1.59 to 1.64 Å (of which 1 O is now 2.75 Å away), and lies 1.1 Å off the site, and one Li atom has moved 0.9 Å towards the defect's site.", "These energies put the crystal 7 meV per atom above its competing phases of other formulas, which is within the functional's error, so it is taken as level with them, which narrows the chemical potentials' range or fixes them.", "O₂ is taken as no richer than at 1000 K and 1 bar, and all else is at 0 K. With the Fermi level less than 3.34 eV above the valence-band top its energy is below zero, so it would form until it had pushed the Fermi level back.", "Only the nearest neighbours are listed, so longer bonds may be left out. HSE06 often makes so wide a gap too narrow, by a few tenths of an eV or, in the widest, by over 2 eV, so levels may lie further from one edge or both than is given, and one just inside the true gap may be missed. The edges' error also passes into the formation energies of charged states, and of those with a shallow or localised carrier."], "on_the_method": {"known_error": "Twenty donors' levels were 0.15 eV from measured ones on average, but the seven deeper than 0.1 eV were 0.4 off and the worst 1.4; formation energies were 0.5 eV off for Schottky and Frenkel pairs, nearly all in halides, and a like calculation of neutral oxygen vacancies was 0.8 eV off."}}, "run_times": {"this_property": ["Our DFT code, r²SCAN single point (20 atoms, 48 k-points): 7 s on 4 vCPUs (AMD EPYC).", "Our DFT code, HSE06 single point with band energies (20 atoms, 30 k-points, bands at 1 k-point): 32 s on 16 vCPUs (AMD EPYC).", "Our DFT code, r²SCAN single point with band energies (20 atoms, 96 k-points, bands at 4 k-points): 13 s on 4 vCPUs (AMD EPYC).", "Our DFT code, r²SCAN DFPT Γ-point phonons, permittivity and Born charges with their ground state (20 atoms, 48 k-points, further k-points of its own for the field's response): 26 s on 16 vCPUs (AMD EPYC).", "pydefect, finite-size charge corrections, 11 runs: 2 to 4 s each on 4 vCPUs (AMD EPYC), summing to 25 s.", "Its runs, timed or not, include those on the perfect crystal, and any on an element, but not those behind its hull of competing phases."]}}